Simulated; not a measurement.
{"formula": "CuMn5S8", "space_group": "F-43m", "property": "magnetic ground state among collinear orders", "method": {"name": "r²SCAN", "program": "dft", "known_error": "On metals of V to Ni other than oxides and halides in our tests, it told rightly whether a magnet has a net moment or is an antiferromagnet in 82 of 96, made strong magnets' net moments 14% too large on average, and gave moments to 13 of 22 that have no magnetic order. Its competing phases and elements may have used one too. Put on one zero, their energies agreed within 0.13 meV per atom in nine of ten, but about one magnetic run in fifty ended in another state."}, "notes": ["The moments are spins alone, and a site's is that within a sphere whose radius is about 0.4 of its atom's shortest bond.", "A label such as Mn1 counts that element's sites, in the structure's order.", "The polarisation is averaged over about 0.1 eV.", "Without a U, r²SCAN can turn an insulating sulfide or selenide with moments into a metal, as r²SCAN did GaV₄S₈ in our tests, though most such metals had no gap in HSE06 either.", "r²SCAN can give a metal moments that are too large, or that the real one lacks, and can choose the wrong order.", "r²SCAN's large moments on Mn made several metals' volumes over 5% too large in our tests."], "caution": "Some of these results are doubtful; see the notes after them.", "structure": {"cell": {"a": 10.024}, "sites": [["Cu", "4a", 0, 0, 0], ["Mn", "4c", 0.25, 0.25, 0.25], ["Mn", "16e", 0.6257, 0.6257, 0.6257], ["S", "16e", 0.3845, 0.3845, 0.3845], ["S", "16e", 0.8681, 0.8681, 0.8681]], "relaxed_in": "r²SCAN", "starting_structure": "a calculated one from the Open Quantum Materials Database"}, "values": {"magnetic_order": "ferrimagnetic", "kind_of_order_is_decided_in_this_method": true, "net_moment_μB_per_formula_unit": 10.0, "magnetisation_T": 0.46, "site_moments_μB": {"Cu": -0.19, "Mn1": -3.94, "Mn2": 3.63, "S1": -0.05, "S2": -0.14}, "spin_polarisation_at_fermi_level_percent": 100, "whole_band_gap_of_the_insulating_spin_eV": 0.65, "list_of_orders": [{"order": "the ground state's order (spins opposed in none of the Mn2–Mn2 pairs at 3.47 Å, none at 3.65 Å and all of the Mn1–Mn2 pairs at 4.19 Å)", "energy_meV_per_magnetic_atom": -2.1}, {"order": "parallel spins", "energy_meV_per_magnetic_atom": 0}, {"order": "spins opposed in half of the Mn2–Mn2 pairs at 3.47 Å, half at 3.65 Å and 3/4 of the Mn1–Mn2 pairs at 4.19 Å", "energy_meV_per_magnetic_atom": 14.6}]}, "ground_state": {"method": "r²SCAN", "program": "dft", "energy_above_hull_meV_per_atom": 19}, "notes_on_the_results": {"notes": ["By their coarse meshes of k-points, the list's energies can be several meV off.", "Spins are parallel out to 3.56 Å, and opposed in all of the Mn1–Mn2 pairs at 4.16 Å.", "This is the lowest state found from 12 collinear starts. The list's distances and energies, per Mn, are from rougher runs with fewer k-points, on the structure relaxed from parallel spins. With the two compared states relaxed and with the full k-points, this state lies 14.5 meV per Mn below parallel spins. The list leaves out further states, from +17.1 up.", "This order ends lower than in the list, after a relaxation that shifts atoms by up to 0.04 Å.", "The Mn ions lie on a symmetry axis and, by a rough count from the net moment, may have their d level partly filled, and no run started from a Jahn–Teller distortion that alternates from ion to ion. So r²SCAN could have missed a gap that needs such a distortion, or an order of the orbitals or charges.", "It is a half-metal, with its gap in the minority spin."]}}